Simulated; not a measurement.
{"formula": "PrFeGe3", "space_group": "I4mm", "property": "magnetic moments under pressure", "method": {"name": "r²SCAN, from cells of slightly less and more volume with the shape and atoms relaxed, at 0 K", "program": "our DFT code", "known_error": "In our tests of r²SCAN on three strongly magnetic metals, the net moment's fall with pressure was within 12% of the measured one in two of them, but three times too small in YFe₂, and in 29 crystals whose d ln m/d ln V was 1 or more, another meta-GGA found no magnetic order in half, and typically differed by a factor of two in the rest; none of those tests used our PAW files with 4f in the core."}, "notes": ["The remaining notes are on the crystal's structure and ground state.", "Pr is calculated as trivalent, with its 4f electrons held in the core, so their moment and levels are left out. Its PAW file is pslibrary's, regenerated with an added f projector that was set by agreement with VASP.", "r²SCAN puts the magnetic metals Cr, Fe and Co too low in energy beside many of their compounds, so one that has been made can seem unstable, most of all where that element is among its competing phases.", "r²SCAN can give a metal moments that are too large, or that the real one lacks, and can choose the wrong order."], "caution": "The crystal's structure or ground state is in some doubt; see the notes after the results.", "values": {"log_moment_slope_with_log_volume": 3.48, "hydrostatic_bulk_modulus_GPa": 85.1}, "structure": {"cell": {"a": 4.368, "c": 9.894}, "sites": [["Pr", "2a", 0, 0, 0], ["Fe", "2a", 0, 0, 0.3301], ["Ge", "2a", 0, 0, 0.5616], ["Ge", "4b", 0, 0.5, 0.2413]], "relaxed_in": "r²SCAN", "starting_structure": "a calculated one from the Materials Project"}, "ground_state": {"method": "r²SCAN", "program": "our DFT code", "energy_above_hull_meV_per_atom": 56, "magnetic_order_without_4f_moments": "ferromagnetic"}, "notes_on_the_results": {"notes": ["With 2% less and more volume (steps of 0.02 in ln V), and the shape and atoms relaxed, in the same magnetic order, the pressure changes by +1.76 and −1.64 GPa, which is a bulk modulus of 85.1 GPa. Each 1% of volume changes a by 0.35% and c by 0.29%.", "The integral of the spin density's size, which is 0.45 μB per atom, changes by −7.47% when squeezed and by +6.46% when stretched, so d ln m/d ln V is 3.48. The net moment changes by −0.061 and +0.047 μB per formula unit.", "The remaining notes are on the crystal's structure and ground state.", "Learned potentials relaxed some other structures of this formula and put them higher, and DFT didn't calculate them, so one may still be lower."]}, "run_times": {"this_property": ["Our DFT code, r²SCAN relaxation in a fixed cell, 7 runs (5 atoms, 972 k-points, spin-polarised): from 19 s (3 steps) to 47 s (4 steps) on 16 vCPUs (AMD EPYC), summing to 3.2 min."]}}